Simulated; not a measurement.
{"formula": "Ag3SbSe4", "space_group": "Pmn2_1", "property": "point defect", "of": {"defect": "Sb on Ag's site", "site_is_one_of": [["Ag", "2a", 0, 0.1641, 0], ["Ag", "4b", 0.203, 0.2804, 0.3669]]}, "method": {"name": "DD-RSH-CAM supercell at one k-point, with the atoms held where r²SCAN+rVV10 left them after a search in PBEsol, and corrected for its size", "program": "VASP 6.6.1, with our DFT code for the band gap and the permittivities, and pydefect 0.10.1 for the correction"}, "notes": ["Charges from +4 to +2 were calculated, in a supercell of 48 atoms whose images lie 10.2 Å apart. There, at one mean-value k-point, away from Γ, VASP relaxed eleven defect structures with PBEsol, and then, with r²SCAN+rVV10, the best at each charge that the defect held. A relaxation stops, often at its first step in the second functional, once it is predicted to gain under 4 meV more in the first or 8 meV in the second, and that gain is counted. One that runs out of steps may have up to 50 meV left. The size correction (after Kumagai and Oba) uses a static permittivity of 11.6 to 12.3 by axis, from our DFT code's perturbation theory with r²SCAN. That functional gives this crystal a direct gap of only 0.37 eV, so the permittivity is a rough one, from a coarse k-mesh that avoids the points of high symmetry.", "Only the nearest neighbours are listed, so longer bonds may be left out.", "A shallow level's depth isn't the hybrid's own, since the model takes its mass and permittivity from the study in r²SCAN.", "The remaining notes are on the crystal's structure and ground state.", "r²SCAN+rVV10 puts Cu's and Ag's filled d levels too high, so such a compound's gap is typically 0.6 to 1.1 eV too narrow, and can close."], "caution": "Some of these results are doubtful; see the notes after them.", "structure": {"cell": {"a": 8.137, "b": 7.531, "c": 6.805}, "sites": [["Ag", "2a", 0, 0.1641, 0], ["Ag", "4b", 0.203, 0.2804, 0.3669], ["Sb", "2a", 0, 0.8039, 0.3981], ["Se", "2a", 0, 0.0964, 0.5783], ["Se", "2a", 0, 0.8192, 0.0285], ["Se", "4b", 0.2454, 0.6238, 0.5025]], "relaxed_in": "r²SCAN+rVV10", "starting_structure": "a guess, made by putting other elements into another crystal's structure, and relaxing or resizing it with learned potentials"}, "values": {"host_band_gap_eV": 1.08, "stable_charges": [2, 1, 0], "further_charges_may_be_stable": true, "transition_levels": [{"charges": "+2/+1", "above_valence_band_eV": 1.02, "below_conduction_band_eV": 0.06, "kind": "shallow donor"}, {"charges": "+1/0", "above_valence_band_eV": 1.06, "below_conduction_band_eV": 0.01, "kind": "shallow donor"}]}, "ground_state": {"method": "r²SCAN+rVV10", "program": "our DFT code", "energy_above_hull_meV_per_atom": 46, "magnetic_order": "none"}, "notes_on_the_results": {"notes": ["Those differ slightly, which adds to the error of any difference between the runs, and can by itself fail a check.", "From another starting structure this defect rearranged the whole cell, so a lower form exists, its energies are upper limits, and its levels may be wrong.", "VASP then ran DD-RSH-CAM on one of the defect's structures and on the perfect cell, with the atoms held. Those are the states that were stable in r²SCAN or might become so, and the hybrid hasn't tested any other charge. The valence-band top is the perfect cell's highest level, moved by r²SCAN's step from its k-point to the true top, and the gap of 1.1 eV is DD-RSH-CAM's by our DFT code. These values leave out spin–orbit coupling, which hardly changes the ground state's gap. DD-RSH-CAM's share of exact exchange falls from 100% at short range to 10% at long range, which is the inverse of the crystal's electronic permittivity, and is half way between at 0.4 Å.", "As the Fermi level rises through the gap, the defect's charge goes from +2 to +1, then 0. (+2/+1) is shallow: no supercell had that charge, and a hydrogen-like model with a calculated band mass of 0.15 free-electron masses binds it by roughly 0.058 eV. (+1/0) is shallow: no supercell had that charge, and a hydrogen-like model with a calculated band mass of 0.15 free-electron masses binds it by roughly 0.015 eV. No negative state was found to be stable in the gap.", "Counting from the valence-band top, the study from r²SCAN+rVV10's energies, in HSE06's gap of 0.9 eV, has (+2/+1) shallow, about 0.058 eV from the conduction-band bottom by a hydrogen-like model; (+1/0) shallow, about 0.015 eV from the conduction-band bottom by a hydrogen-like model.", "At a charge of +2, it has 4 Se at 2.71 to 2.89 Å, where Ag had 4 Se at 2.61 to 2.91 Å and 2 Ag at 3.12 Å (of which 2 Ag are now 3.34 to 3.96 Å away), and lies 0.5 Å off the site.", "It didn't settle on every site, so a lower one may have been missed. No run was made at a charge of +1 and 0, so a deeper state there isn't ruled out. No run was made at a negative charge, since the search stops where PBEsol shows no level of the defect's own for more electrons, so such a state isn't ruled out.", "The remaining notes are on the crystal's structure and ground state.", "The crystal's relaxation moved far from the starting structure.", "The ground state's band edges weren't searched for again with spin–orbit coupling, so its gap with that may be too wide."], "on_the_method": {"known_error": "This sort of defect wasn't checked systematically, but donors' levels deeper than 0.1 eV were 0.4 eV from measured ones on average, and anion vacancies' 0.2 eV."}}, "run_times": {"this_property": ["Our DFT code, r²SCAN DFPT permittivity and Born charges with their ground state (16 atoms, 96 k-points, further k-points of its own for the field's response): 2.5 min on 16 vCPUs (AMD EPYC).", "Our DFT code, RPA@r²SCAN dielectric matrix at one q-point with its ground state (16 atoms, 2 k-points, 1,740 empty bands, 150 eV screening cutoff): 56 s on 16 vCPUs (AMD EPYC).", "Our DFT code, DD-RSH-CAM single point (16 atoms, 36 k-points): 4.7 min on 16 vCPUs (AMD EPYC).", "Our DFT code, DD-RSH-CAM's screened stand-in single point with band energies (16 atoms, 36 k-points, bands at 1 k-point): 4.9 min on 16 vCPUs (Intel Xeon).", "Our DFT code, r²SCAN single point, 2 runs (16 atoms): 21 s (24 k-points) and 41 s (96 k-points) on 4 vCPUs (AMD EPYC).", "Our DFT code, r²SCAN single point with band energies (16 atoms, 54 k-points, bands at 63 k-points): 28 s on 16 vCPUs (AMD EPYC).", "Our DFT code, r²SCAN single point with band energies, 2 runs (16 atoms, 54 k-points): 34 s (bands at 9 k-points) and 35 s (bands at 7 k-points) on 4 vCPUs (AMD EPYC).", "Our DFT code, HSE06 single point with band energies (16 atoms, 36 k-points, bands at 2 k-points): 5.0 min on 16 vCPUs (AMD EPYC).", "Our DFT code, HSE06 single point (16 atoms, 36 k-points): 5.2 min on 16 vCPUs (AMD EPYC).", "Our DFT code, r²SCAN single point with band energies (16 atoms, 54 k-points, bands at 4 k-points): 24 s on 4 vCPUs (AMD EPYC).", "Our DFT code, r²SCAN DFPT permittivity and Born charges with their ground state (16 atoms, 24 k-points): 6.6 min on 16 vCPUs (AMD EPYC).", "Our DFT code, r²SCAN DFPT Γ-point phonons with their ground state (16 atoms, 24 k-points): 52 min on 16 vCPUs (AMD EPYC).", "pydefect, finite-size charge corrections, 13 runs: 2 to 3 s each on 4 vCPUs, summing to 36 s.", "Its runs, timed or not, include those on the perfect crystal, and the semilocal search for the defect's structures."]}}